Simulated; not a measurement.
{"material": "amorphous Si₃₉Se₆₁", "family": "infrared chalcogenide glasses", "design": {"base": "Se", "second": "Si", "second_percent": 39, "third": null, "third_percent": 0, "fourth": null, "fourth_percent": 0}, "nominal_atomic_percent": {"Se": 61.0, "Si": 39.0}, "method": "A learned potential (a NEP) cooled 6 melts of about 100 atoms (starting temperature 1200 K) at 0.7 K/ps, under 0.3 GPa, and another, PET-MAD, annealed them. r²SCAN+rVV10 then relaxed each glass's atoms and volume at 0 K. The melts were cooled under a load, which was chosen to bring six trial glasses near their measured densities. So fast a quench leaves more disorder than a real glass has, and the composition may really crystallise or unmix. VASP then calculated the cells in r²SCAN+rVV10 at one k-point, without spin. A cell counts as relaxed if no force is over 0.15 eV/Å. A learned potential proposes how the ions follow a strain or a field, and directions in which it slides are pinned. That can leave one cell's modulus a fifth too high. The moduli are Voigt's averages, an upper bound. Neighbours are counted within 0.4 Å of the sum of their covalent radii but not across four-membered rings, and their means are over the atoms. The mean bond length averages each kind of bond's median. The formation energy is from the elements' crystals and molecules, whose runs had their own cutoff and k-meshes, with no correction. The electrons' responses are plain r²SCAN's. The spectrum is of independent electrons on a finer mesh, with the empty bands raised by HSE06's shift. Tauc's line is fitted where α is 100,000 to 400,000 per cm. The index is at 1550 nm, from that spectrum alone. The index leaves out the defects' absorption, below the Tauc gap or under 0.25 eV in r²SCAN. A nearly gapless cell's index can be a fifth from the others'.", "check_against_measurements": {"summary": "Against measurements on chalcogenide films and glasses, this method's mean error, and its root-mean-square error in a change, were: density 3% low and 4% (32 cases, and 1 with no value); Young's modulus 14% low and 20% (32 cases); index 7% high and 11% (18 cases); dielectric constant κ 4% high and 24% (8 cases, and 2 with no value); Tauc gap 22% low and 29% (27 cases). Over amorphous materials of all sorts, they were 1% high and 2% for 50 bond lengths, and 1% high and 13% for 53 coordination numbers. Between like materials the Tauc gap did no better than predicting no change. There were too few cases to judge dielectric constant κ. No formation energy or thermal conductivity was compared.", "properties": {"density": {"bar": "met", "least_change_taken_as_resolved": "10%"}, "Young's modulus": {"bar": "missed, with an error in a change of 20%, against a bar of 13% and 44% for predicting no change", "least_change_taken_as_resolved": "22%"}, "refractive index": {"bar": "missed, with an error in a change of 11%, against a bar of 3.5% and 22% for predicting no change", "least_change_taken_as_resolved": "13%"}, "mean bond length": {"bar": "missed, with an error in a change of 2.7% among films, against a bar of 2% and 22% for predicting no change", "least_change_taken_as_resolved": "4%"}, "mean coordination number": {"bar": "missed, with an error in a change of 13% (15% among films), against a bar of 10% and 69% for predicting no change", "least_change_taken_as_resolved": "17%"}}, "failed": {"Tauc gap, between like materials": "an error in a change of 29%, against a bar of 9% and 24% for predicting no change"}}, "remarks": ["Tauc's line is fitted to the cells' mean r²SCAN spectrum of independent electrons, raised by that much, where α is 100,000 to 400,000 cm⁻¹."], "density_g_per_cm3": {"mean": 3.116, "standard_error": 0.035, "cells": 6}, "youngs_modulus_gpa": {"mean": 14.907, "standard_error": 1.322, "cells": 6}, "refractive_index": {"mean": 2.174, "standard_error": 0.018, "cells": 4}, "static_dielectric_constant": {"mean": 6.313, "standard_error": 0.166, "cells": 4}, "tauc_gap_ev": {"mean": 2.552, "standard_error": 0.033, "cells": 4}, "mean_coordination": {"mean": 2.78, "standard_error": 0.0, "cells": 6}, "mean_bond_length_angstrom": {"mean": 2.3, "standard_error": 0.001, "cells": 6}, "formation_energy_ev_per_atom": {"mean": -0.351, "standard_error": 0.005, "cells": 6}, "reuss_lower_bound_on_youngs_modulus_gpa": 11.466, "neighbours": {"Se": {"Si": {"number": 2.014, "median_distance_angstrom": 2.293}}, "Si": {"Se": {"number": 3.15, "median_distance_angstrom": 2.293}, "Si": {"number": 0.821, "median_distance_angstrom": 2.361}}}, "spectrum": {"note": "Near and below the gap it includes the defect states that so fast a quench leaves.", "photon_energy_ev": [1.6, 2.1, 2.6, 3.1, 3.6, 4.1, 4.6, 5.1, 5.6], "epsilon_2": [0.409, 0.4, 0.528, 0.974, 2.017, 3.478, 4.611, 5.568, 6.667]}, "notes_on_the_results": {"remarks": ["HSE06's highest filled and lowest empty levels at Γ, which may be a defect's, lie 1.27, 1.14, 1.66, 1.43 eV apart in the cells. It puts the six levels on each side of the gap 0.55 eV further apart, on average, than r²SCAN does.", "The cells' own indices are 2.160, 2.140, 2.224, 2.172, and those cells' mean density is 3.143 g/cm³."]}, "run_times": ["melt and quench on a learned NEP in LAMMPS, and an anneal on PET-MAD-S 1.6, 6 runs (100 atoms): 1,031 to 1,505 s each on 4 vCPUs (AMD EPYC).", "r²SCAN+rVV10 relaxation in VASP, 6 runs (100 atoms): 399 to 1,970 s each on 16 vCPUs (AMD EPYC, Intel Xeon).", "r²SCAN response to a field in VASP, 4 runs (100 atoms): 1,437 to 5,219 s each on 16 vCPUs (AMD EPYC, Intel Xeon).", "r²SCAN+rVV10 force constants in VASP, 4 runs (100 atoms): 673 to 1,592 s each on 16 vCPUs (AMD EPYC, Intel Xeon).", "r²SCAN+rVV10 elastic constants in VASP, 6 runs (100 atoms): 1,010 to 1,741 s each on 16 vCPUs (AMD EPYC).", "HSE06 levels in VASP, 4 runs (100 atoms): 133 to 273 s each on 16 vCPUs (AMD EPYC).", "r²SCAN optical spectrum in VASP, 4 runs (100 atoms): 371 to 1,166 s each on 16 vCPUs (AMD EPYC)."]}